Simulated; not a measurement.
{"formula": "In4AsP3", "space_group": "P-43m", "property": "a dopant's or impurity's charge states, levels and formation energy", "of": {"defect": "interstitial Zn"}, "series": ["Guests between the atoms in In4AsP3 (P-43m)", "Zn between the atoms in different crystals"], "results": {"r²SCAN+rVV10": {"method": {"name": "r²SCAN+rVV10 supercell at one k-point, searched from several starting structures in PBEsol, corrected for its size, and set against HSE06's band edges, with the energies of the states that are stable or nearly so from a larger supercell of 96 atoms at four k-points", "program": "VASP 6.6.1 for the supercells and the alignment of the band edges, and our DFT code for the host's permittivities, gap in HSE06 and competing phases, with our own scripts for the search, the relaxations and the size correction", "known_error": "As it's run here, against 10 measured levels of interstitials (all in Si or Ge), this method was 0.08 eV off on average, or 7% of the gap (18% at worst), where guessing mid-gap is 27% off. Any that it didn't find in the gap (2) count as at its edge. That passed our mark. The tests of the method as it's run here weren't blind: the calculation, and our rules for which values count, were refined after results on those cases had been seen, though nothing was fitted to them. Formation energies were checked only for 8 interstitial 3d metals in Si, and were 0.43 eV (16%) from measured ones on average, and mostly too low.", "formation_energies": "They are VASP's, all lowered by 0.06 eV, which is our DFT code's difference from it on single points at a charge of +2, each with its own elements. That is because VASP's PAW files here are lighter."}, "values": {"host_band_gap_in_HSE06_eV": 1.15, "stable_charges": [2, 1, 0], "further_charges_may_be_stable": true, "transition_levels": [{"charges": "+2/+1", "above_valence_band_eV": 1.05, "below_conduction_band_eV": 0.09}, {"charges": "+1/0", "above_valence_band_eV": null, "below_conduction_band_eV": null}], "formation_energy_with_fermi_level_at_valence_band_top_eV": {"+2": -0.01, "+1": 1.04, "0": null}, "formation_energy_with_fermi_level_in_mid_gap_eV": 1.14, "growth_for_these_energies": {"favours_the_defect": "most", "chemical_potentials_from_elements_at_0_K_eV": {"Zn": 0.0}, "in_equilibrium_with": ["elemental Zn"]}, "unpaired_electrons": {"+2": 0, "+1": 1}}, "bader_charges": {"method": "Bader's partition of r²SCAN+rVV10's density in our DFT code, on VASP's structures and spins, in units of e. They are usually much smaller than formal charges.", "by_the_cell's_charge": {"+2": {"guest": 0.7, "nearest_neighbours": [{"element": "As", "count": 1, "mean_charge": -0.91, "in_the_perfect_crystal": -0.86}, {"element": "P", "count": 3, "mean_charge": -1.03, "in_the_perfect_crystal": -0.96}]}, "+1": {"guest": 0.47, "nearest_neighbours": [{"element": "In", "count": 1, "mean_charge": 0.94, "in_the_perfect_crystal": 0.94}, {"element": "As", "count": 1, "mean_charge": -0.89, "in_the_perfect_crystal": -0.86}, {"element": "P", "count": 3, "mean_charge": -1.0, "in_the_perfect_crystal": -0.96}]}}}, "second_code": {"method": "Our DFT code repeated the stable states in r²SCAN+rVV10 as single points on VASP's structures and spins, with its own PAW files and its own energies of the elements. It then searched each for a lower electronic state, with the spin free and the atoms held. The structures, the band edges, any change in a larger supercell and any hydrogen-like estimate are taken from the first calculation, so those aren't checked.", "levels_above_valence_band": {"(+2/+1)": {"VASP_eV": 1.05, "dft_eV": 1.07, "difference_as_percent_of_the_gap": 1.3}}, "formation_energy_from_the_elements_in_mid_gap": {"VASP_eV": 1.2, "dft_eV": 1.14, "difference_as_percent": -4.6}, "search_by_charge": {"+2": "It found no state more than 0.05 eV lower.", "+1": "It found no state more than 0.05 eV lower."}}, "g0w0": {"method": "Our DFT code ran G₀W₀ from r²SCAN, without spin–orbit coupling, on the host's own cell, with a k-mesh of 3×3×3, and on the defect's closed shells, with the supercell's 48 sites and one k-point. A closed shell's quasiparticle gives the level with the atoms held, and our own code corrects that for the cell's size, taking its charge as a point. VASP's energy of the relaxation that follows is added where an electron leaves, and subtracted where one arrives. A level that takes several electrons at once is the mean of its steps. These levels weren't converged in the cell's size or checked against measurements, and a d or f level can depend strongly on the functional from which G₀W₀ starts.", "host's_gap_eV": 1.13, "levels": {"(+2/+1)": {"r²SCAN+rVV10's_level_as_percent_of_HSE06's_gap": 92, "G₀W₀'s_level_above_its_valence_band_eV": 1.17, "as_percent_of_its_gap": 104, "steps": [{"from_charge": 2, "to_charge": 1, "G₀W₀'s_level_with_the_atoms_held_eV": 1.26, "r²SCAN+rVV10's_relaxation_energy_eV": 0.07, "change_in_a_larger_supercell_eV": -0.02}]}}}}, "HSE06": {"method": {"name": "HSE06 supercell at one k-point, with the atoms relaxed from where r²SCAN+rVV10 left them after a search in PBEsol, and corrected for its size, with r²SCAN+rVV10's changes of energy in a larger supercell of 96 atoms at four k-points", "program": "Our DFT code, after the semilocal runs in VASP 6.6.1, with our own scripts for the search, the relaxations and the size correction", "known_error": "As it's run here, against 9 measured levels of interstitials (all in Si or Ge), this method was 0.13 eV off on average, or 12% of the gap (28% at worst), where guessing mid-gap is 26% off. Any that it didn't find in the gap (2) count as at its edge. That missed our pass mark, since it lacked over a fifth of the levels. It gave no value for 1 more. The tests of the method as it's run here weren't blind: the calculation, and our rules for which values count, were refined after results on those cases had been seen, though nothing was fitted to them."}, "values": {"host_band_gap_eV": 1.15, "stable_charges": [2, 1, 0], "further_charges_may_be_stable": true, "transition_levels": [{"charges": "+2/+1", "rests_on": "a hydrogen-like model with r²SCAN's band mass", "above_valence_band_eV": 1.12, "below_conduction_band_eV": 0.03, "kind": "shallow donor"}, {"charges": "+1/0", "rests_on": "a hydrogen-like model with r²SCAN's band mass", "above_valence_band_eV": 1.15, "below_conduction_band_eV": 0.0, "kind": "shallow donor"}]}}, "DD-RSH-CAM": {"method": {"name": "DD-RSH-CAM supercell at one k-point, with the atoms relaxed from where r²SCAN+rVV10 left them after a search in PBEsol, and corrected for its size, with r²SCAN+rVV10's changes of energy in a larger supercell of 96 atoms at four k-points", "program": "Our DFT code, after the semilocal runs in VASP 6.6.1, with our own scripts for the search, the relaxations and the size correction", "known_error": "As it's run here, against 9 measured levels of interstitials (all in Si or Ge), this method was 0.23 eV off on average, or 20% of the gap (54% at worst), and mostly too high, where guessing mid-gap is 26% off. Any that it didn't find in the gap (2) count as at its edge. That missed our pass mark, since it lacked over a fifth of the levels. It gave no value for 1 more. The tests of the method as it's run here weren't blind: the calculation, and our rules for which values count, were refined after results on those cases had been seen, though nothing was fitted to them."}, "values": {"host_band_gap_eV": 1.18, "stable_charges": [2, 1, 0], "further_charges_may_be_stable": true, "transition_levels": [{"charges": "+2/+1", "rests_on": "a hydrogen-like model with r²SCAN's band mass", "above_valence_band_eV": 1.15, "below_conduction_band_eV": 0.03, "kind": "shallow donor"}, {"charges": "+1/0", "rests_on": "a hydrogen-like model with r²SCAN's band mass", "above_valence_band_eV": 1.18, "below_conduction_band_eV": 0.0, "kind": "shallow donor"}]}}}, "agreement": "The functionals r²SCAN+rVV10, HSE06 and DD-RSH-CAM agree that this defect can turn positive (a donor level), and that it is stable at a charge of +2, +1 and 0. A level counts here however deep it is, and needn't dope the crystal. Further charges may be stable in each. Of the levels that can be compared, (+2/+1) differs most: r²SCAN+rVV10, HSE06 and DD-RSH-CAM put it 91%, 97% and 97% of the way up their gaps, and differ by 6% of the gap. In HSE06 and DD-RSH-CAM it is taken as shallow, with a hydrogen-like model's depth. Levels that aren't settled in r²SCAN+rVV10 are left out of this comparison, and may differ more. These results aren't independent: the hybrids start from r²SCAN+rVV10's structures and spins, or from each other's, and try no other charge, and r²SCAN+rVV10 takes HSE06's band edges.", "formation_energy_from_the_elements_in_mid_gap": {"about": "The guest comes from its element at 0 K, and any atom that it replaces returns to its own, so no compound limits their chemical potentials. The Fermi level is in the middle of HSE06's gap, and each method has its own lowest charge there. The elements have r²SCAN's structures and magnetic orders in each method, but for weak moments and moves worth under 0.05 eV, and any change that r²SCAN found in a larger supercell is added in each. Unless it's noted otherwise, the r²SCAN and rev-vdW-DF2 values are VASP's, shifted by our DFT code's difference from it on single points in r²SCAN. The HSE06 value comes from the same code and supercells as its levels, with no dispersion forces. The rev-vdW-DF2 value comes from single points in VASP on r²SCAN's structures and spins, at each charge within 0.5 eV of the lowest in r²SCAN. HSE06's and rev-vdW-DF2's formation energies haven't been checked against measurements.", "r²SCAN+rVV10": {"program": "VASP, shifted towards our DFT code", "charge": 2, "energy_eV": 1.14}, "HSE06": {"program": "our DFT code", "charge": 2, "energy_eV": 1.07, "by_charge_with_fermi_level_at_valence_band_top_eV": {"+2": -0.07}}, "rev-vdW-DF2": {"program": "VASP, shifted towards our DFT code", "charge": 2, "energy_eV": 1.2}, "agreement": {"on_the_sign": "they agree", "spread_eV": 0.13, "spread_as_percent_of_the_mean_size": 11}}, "explaining_quantities": {"about": "These are for the first supercell, and the charges that came out stable, except those whose energy is only an estimate. Each functional relaxes from the last one's structure, and stops once it's predicted to gain under 8 meV more (16 in r²SCAN, after its first step), so distances may be a few hundredths of an Å off its own minimum, or still the last one's. One k-point can split bonds that should be equal, by as much as 6% for a soft centre in a narrow gap, and so a splitting of that size doesn't show a real distortion. A guest's move off its site may be false too. Orbitals are Kohn–Sham ones at the supercell's one k-point, which misses the band edges, and count from that functional's own valence-band top with no correction for the cell's charge, so they aren't transition levels. The nearest atoms needn't all be bonded.", "host_band_edges_on_r²SCAN+rVV10's_structure_with_the_mean_potentials_aligned": {"r²SCAN+rVV10": {"valence_band_top_eV": 0.0, "conduction_band_bottom_eV": 0.81}, "HSE06": {"valence_band_top_eV": -0.21, "conduction_band_bottom_eV": 0.93}}, "host_static_permittivity_in_r²SCAN_principal_values": [13.2, 13.2, 13.2], "r²SCAN+rVV10": {"moments_and_shares": "within VASP's atomic spheres", "by_charge": {"+2": {"no_atom_moved_in_this_functional": true, "nearest_atoms_Å": {"P": [2.48, 2.49, 2.5], "As": [2.55], "In": [3.07, 3.09, 3.1, 3.1]}, "largest_move_of_a_host_atom_Å": 0.15, "the_cell's_moment_μB": 0, "highest_filled_orbital": {"eV": -0.67, "percent_on_the_guest": 0}, "lowest_empty_orbital": {"eV": 1.17, "percent_on_the_guest": 26}}, "+1": {"no_atom_moved_in_this_functional": true, "nearest_atoms_Å": {"P": [2.51, 2.51, 2.52], "As": [2.59], "In": [3.05, 3.06, 3.07, 3.09, 3.1, 3.1]}, "largest_move_of_a_host_atom_Å": 0.13, "the_cell's_moment_μB": 1, "moment_on_the_guest_μB": 0.18, "highest_filled_orbital": {"eV": 1.12, "percent_on_the_guest": 27}, "lowest_empty_orbital": {"eV": 1.35, "percent_on_the_guest": 26}}}}, "HSE06": {"moments_and_shares": "Hirshfeld's and Voronoi's, in our DFT code", "by_charge": {"+2": {"nearest_atoms_Å": {"P": [2.5, 2.5, 2.51], "As": [2.57], "In": [3.08, 3.09, 3.1, 3.11, 3.11, 3.12]}, "largest_move_of_a_host_atom_Å": 0.15, "the_cell's_moment_μB": 0, "highest_filled_orbital": {"eV": -0.7, "percent_on_the_guest": 0}, "lowest_empty_orbital": {"eV": 1.62, "percent_on_the_guest": 19}}}}, "DD-RSH-CAM": {"moments_and_shares": "Hirshfeld's and Voronoi's, in our DFT code", "by_charge": {"+2": {"nearest_atoms_Å": {"P": [2.5, 2.51, 2.51], "As": [2.57], "In": [3.08, 3.09, 3.1, 3.11, 3.12, 3.12]}, "largest_move_of_a_host_atom_Å": 0.16, "the_cell's_moment_μB": 0, "highest_filled_orbital": {"eV": -0.69, "percent_on_the_guest": 0}, "lowest_empty_orbital": {"eV": 1.76, "percent_on_the_guest": 19}}}}}, "structure": {"host": {"relaxed_in": "r²SCAN+rVV10", "relaxed_by": "our DFT code", "cell": {"a": 5.934}, "sites": [["In", "4e", 0.2539, 0.2539, 0.2539], ["As", "1a", 0, 0, 0], ["P", "3c", 0, 0.5, 0.5]], "starting_structure": "an ordered model of a disordered alloy, made by putting other elements into a structure from the Materials Project or the Crystallography Open Database and relaxing it with the learned potential PET-OMat"}, "defect_in_r²SCAN+rVV10": {"supercell_vectors_Å": [[-5.934, -5.934, 5.934], [-5.934, 5.934, 5.934], [-5.934, 0.0, -11.868]], "the_16_nearest_atoms_from_the_guest_by_charge_Å": {"+2": [["P", 1.43, 1.45, 1.43], ["P", -1.46, -1.42, 1.43], ["P", -1.45, 1.44, -1.43], ["As", 1.48, -1.46, -1.48], ["In", -0.04, 0.04, 3.07], ["In", -0.03, 3.09, 0.0], ["In", -0.03, -3.1, 0.0], ["In", -3.1, 0.03, 0.02], ["In", -0.01, 0.03, -3.11], ["In", 3.12, 0.03, 0.01], ["P", 1.49, -4.46, 1.5], ["As", 1.49, -1.5, 4.46], ["P", -1.51, -1.48, -4.47], ["P", 4.47, -1.49, 1.5], ["P", -1.52, -4.46, -1.51], ["P", 4.49, 1.52, -1.51]], "+1": [["P", 1.45, 1.45, 1.44], ["P", -1.45, -1.46, 1.44], ["P", -1.46, 1.45, -1.45], ["As", 1.49, -1.5, -1.49], ["In", -0.03, 0.02, 3.05], ["In", -0.01, 3.06, 0.0], ["In", -3.07, 0.02, 0.02], ["In", -0.02, 0.01, -3.09], ["In", 3.1, 0.01, 0.01], ["In", -0.02, -3.1, 0.0], ["As", 1.51, -1.51, 4.46], ["P", 4.47, -1.5, 1.51], ["P", 1.5, -4.48, 1.49], ["P", -1.51, -1.5, -4.48], ["P", 1.49, 1.5, -4.49], ["P", -1.49, 1.5, 4.48]]}}}, "notes": {"on all the methods": ["Charges from +4 to 0 were calculated, in a supercell of 48 atoms whose images lie 10.3 Å apart. There, at one mean-value k-point, away from Γ, VASP relaxed 53 defect structures with PBEsol, and then, with r²SCAN+rVV10, the best at each charge that the defect held. A relaxation stops, often at its first step in the second functional, once it is predicted to gain under 4 meV more in the first or 8 meV in the second (16 after its first step), and that gain is counted. One that runs out of steps may have up to 50 meV left. The size correction (after Kumagai and Oba) uses a static permittivity of 13.2. Of the structures in PBEsol, 36 began from random places, at charges of +2, +1 and 0. Where PBEsol left other forms near the best there, the lowest few were relaxed in r²SCAN+rVV10 too. That stage found no clearly lower state that is counted.", "Only its likeliest places and some random ones were calculated, so a lower one may have been missed.", "A guest that takes a host atom's site, and leaves that atom between the others, can count as this defect too, but the search often misses such forms. The values aren't compared with those of the two as separate defects, which may cost less.", "Only the nearest neighbours are listed, so longer bonds may be left out.", "Every value leaves out spin–orbit coupling, which in r²SCAN+rVV10 narrows the host's gap by 0.05 eV (6%).", "The host was relaxed with its symmetry kept. On a coarser k-mesh that both codes took, VASP's gap with the supercell's PAW files differs from our DFT code's in HSE06 by −0.004 eV (−0.3%), and in DD-RSH-CAM by −0.033 eV (−2.8%).", "DD-RSH-CAM's share of exact exchange comes from the electronic permittivity in r²SCAN, and wasn't made self-consistent. Fitted to the screening in the random-phase approximation on r²SCAN's bands, its inverse range is 1.20 Å⁻¹.", "The search can still miss a lower structure. In 91 settled defects of a random sample, twelve further random starting structures at each charge that they held lowered the least energy at some Fermi level by over 0.1 eV in 11, in r²SCAN's first supercell. The median of those falls was 0.4 eV (17% of the gap), and the largest 1.9 eV. Counting unstable charges too, 27 of 424 states fell by over 0.1 eV. This record's values include no such further random structures.", "To scale any error here, 0.1 eV is 8.7% of this crystal's gap in HSE06. The tests and other runs of ours that the methods' notes cite mostly used earlier builds of the programs."], "on r²SCAN+rVV10": ["Aligned by the mean electrostatic potential, HSE06's valence-band top lies 0.21 eV below r²SCAN+rVV10's, and its conduction-band bottom 0.12 eV above r²SCAN+rVV10's, whose gap is 0.81 eV with the supercell's settings. Unless it is said below, a deep level stays put while those edges move, so its depth changes by that edge's shift.", "With r²SCAN+rVV10, VASP also relaxed the states that are stable or nearly so in a larger supercell, of 96 atoms whose images lie 14.5 Å apart, and corrected them likewise. That changed their energies by −0.04 eV at +2 and −0.06 eV at +1. In that cell they and the perfect crystal were last relaxed with four k-points in place of one, which by itself changed their energies by up to 0.04 eV. One more state was run in that cell, but at a charge of 0 in a form that isn't r²SCAN+rVV10's stable one, a carrier that was held in the first cell didn't stay localised there by our test, which can be too strict, so its energy is less sure. The results include those changes, while the structures are the first cell's. Any other charge takes the change of the nearest one that was repeated. Counting from the valence-band top, the first cell alone gave (+2/+1) at 1.07 eV; (+1/0) not settled.", "The level (+1/0) isn't given: a further electron may well be held like the one before it, but this method can't show how deeply. It isn't known whether the defect can turn negative.", "At a charge of +2, it has 3 P at 2.49 Å and 1 As at 2.55 Å. At a charge of +1, with one unpaired electron and 31% of the atoms' spin on one Zn, it has 3 P at 2.51 Å, 1 As at 2.59 Å and 1 In at 3.05 Å.", "These further numbers aren't settled. By r²SCAN+rVV10's own states, at +2, +1 and 0, (+1/0) lies 0.28 eV inside the conduction band.", "These numbers aren't settled, and are only for information. With the Fermi level at the valence-band top, the formation energy came out at 2.18 eV or less at a charge of 0. A bound isn't a run's energy, but that of the next charge with a weakly bound carrier added.", "The chemical potentials rest on energies at 0 K in r²SCAN+rVV10, by our DFT code, of the elements, the host and any competing phases, each relaxed within its symmetry and searched for lower magnetic states in small cells. Those phases were picked from lists of known and predicted crystals by earlier calculations and learned potentials' estimates, so one may have been missed. Unmeasured cells that seem to be only the host with a little of the guest weren't counted."], "on HSE06": ["Our DFT code then relaxed the perfect cell and three of the defect's structures in HSE06, on the same lattice but without dispersion forces. The perfect cell's atoms hardly moved. The valence-band top and the gap of 1.15 eV are HSE06's by our DFT code for the crystal's own cell, whose atoms were relaxed likewise, but on a k-mesh and with its symmetry kept. That hardly changed the gap.", "At each structure's end our DFT code searched for a lower electronic state, with the net spin free. The atoms were held in that search, so it can miss a state that is lower only once they have moved. For the states that count it found none more than 0.03 eV lower.", "With r²SCAN+rVV10, VASP also relaxed the states that are stable or nearly so in a larger supercell, of 96 atoms whose images lie 14.5 Å apart, and corrected them likewise. That changed their energies by −0.04 eV at +2 and −0.06 eV at +1. In that cell they and the perfect crystal were last relaxed with four k-points in place of one, which by itself changed their energies by up to 0.04 eV. One more state was run in that cell, but at a charge of 0 in a form that isn't r²SCAN+rVV10's stable one, a carrier that was held in the first cell didn't stay localised there by our test, which can be too strict, so its energy is less sure. HSE06 wasn't run in that cell, and its energies at those charges are given the same changes. Any other charge takes the change of the nearest one that was repeated.", "As the Fermi level rises through the gap, the defect's charge goes from +2 to +1, then 0. (+2/+1) is shallow: no deeper state of its electron was found, and a hydrogen-like model with a calculated band mass of 0.083 free-electron masses binds it by roughly 0.026 eV. (+1/0) is shallow: no deeper state of its electron was found, and a hydrogen-like model with a calculated band mass of 0.083 free-electron masses binds it by under 0.01 eV. No negative state was found to be stable in the gap.", "Counting from the valence-band top, the study from r²SCAN+rVV10's energies, in the same gap, has (+2/+1) at 1.05 eV; (+1/0) not settled.", "At a charge of +2, it has 3 P at 2.50 Å and 1 As at 2.57 Å.", "The defect's own relaxation in HSE06 gained 0.01 eV at +2, 0.01 eV at +1 and 0.01 eV at 0.", "No run was made at a negative charge, since the search stops where PBEsol shows no level of the defect's own for more electrons, so such a state isn't ruled out.", "A shallow level's depth isn't the hybrid's own, since the model takes the mass and permittivity that the study in r²SCAN used."], "on DD-RSH-CAM": ["Our DFT code then relaxed the perfect cell and three of the defect's structures in DD-RSH-CAM, on the same lattice but without dispersion forces. The perfect cell's atoms hardly moved. The valence-band top and the gap of 1.18 eV are DD-RSH-CAM's by our DFT code for the crystal's own cell, whose atoms were relaxed likewise, but on a k-mesh and with its symmetry kept. That hardly changed the gap. DD-RSH-CAM's share of exact exchange falls from 100% at short range to 10% at long range, which is the inverse of the crystal's electronic permittivity, and is half way between at 0.4 Å.", "At each structure's end our DFT code searched for a lower electronic state, with the net spin free. The atoms were held in that search, so it can miss a state that is lower only once they have moved. For the states that count it found none more than 0.03 eV lower.", "With r²SCAN+rVV10, VASP also relaxed the states that are stable or nearly so in a larger supercell, of 96 atoms whose images lie 14.5 Å apart, and corrected them likewise. That changed their energies by −0.04 eV at +2 and −0.06 eV at +1. In that cell they and the perfect crystal were last relaxed with four k-points in place of one, which by itself changed their energies by up to 0.04 eV. One more state was run in that cell, but at a charge of 0 in a form that isn't r²SCAN+rVV10's stable one, a carrier that was held in the first cell didn't stay localised there by our test, which can be too strict, so its energy is less sure. DD-RSH-CAM wasn't run in that cell, and its energies at those charges are given the same changes. Any other charge takes the change of the nearest one that was repeated.", "As the Fermi level rises through the gap, the defect's charge goes from +2 to +1, then 0. (+2/+1) is shallow: no deeper state of its electron was found, and a hydrogen-like model with a calculated band mass of 0.083 free-electron masses binds it by roughly 0.026 eV. (+1/0) is shallow: no deeper state of its electron was found, and a hydrogen-like model with a calculated band mass of 0.083 free-electron masses binds it by under 0.01 eV. No negative state was found to be stable in the gap.", "Counting from the valence-band top, the study from r²SCAN+rVV10's energies, in HSE06's gap of 1.1 eV, has (+2/+1) at 1.05 eV; (+1/0) not settled. That puts (+2/+1) 0.10 eV below HSE06's conduction-band bottom.", "At a charge of +2, it has 3 P at 2.51 Å and 1 As at 2.57 Å.", "The defect's own relaxation in DD-RSH-CAM gained 0.01 eV at +2, 0.02 eV at +1 and 0.02 eV at 0.", "No run was made at a negative charge, since the search stops where PBEsol shows no level of the defect's own for more electrons, so such a state isn't ruled out.", "A shallow level's depth isn't the hybrid's own, since the model takes the mass and permittivity that the study in r²SCAN used."]}, "run_times": ["HSE06 single point, with a search for lower states, in our DFT code (48 atoms): 139 s on 8 vCPUs (AMD EPYC).", "HSE06 relaxation, with a search for lower states, in our DFT code, 4 runs (48 to 49 atoms): 65 to 881 s each on 8 vCPUs (AMD EPYC, Intel Xeon).", "HSE06 band edges of the host in our DFT code (8 atoms): 8 s on 16 vCPUs (AMD EPYC).", "HSE06 relaxation of the host's own cell in our DFT code (8 atoms): 31 s on 8 vCPUs (Intel Xeon).", "HSE06 band edges of the host in our DFT code (8 atoms): 15 s on 8 vCPUs (AMD EPYC).", "DD-RSH-CAM single point, with a search for lower states, in our DFT code (48 atoms): 132 s on 8 vCPUs (AMD EPYC).", "DD-RSH-CAM relaxation, with a search for lower states, in our DFT code, 4 runs (48 to 49 atoms): 64 to 370 s each on 8 vCPUs (AMD EPYC, Intel Xeon).", "DD-RSH-CAM band edges of the host in our DFT code (8 atoms): 11 s on 16 vCPUs (AMD EPYC).", "DD-RSH-CAM relaxation of the host's own cell in our DFT code (8 atoms): 18 s on 8 vCPUs (AMD EPYC).", "DD-RSH-CAM band edges of the host in our DFT code (8 atoms): 14 s on 8 vCPUs (AMD EPYC).", "HSE06 single point of a reference in our DFT code (2 atoms): 15 s on 8 vCPUs (AMD EPYC).", "r²SCAN+rVV10 single point, with a search for lower states, in our DFT code, 3 runs (48 to 49 atoms): 34 to 157 s each on 8 vCPUs (AMD EPYC, Intel Xeon).", "r²SCAN+rVV10 single point of a reference in our DFT code (2 atoms): 4 s on 8 vCPUs (AMD EPYC).", "G₀W₀ of the host in our DFT code (8 atoms): 25 s on 16 vCPUs (Intel Xeon).", "G₀W₀ of a doped supercell in our DFT code (49 atoms): 405 s on 16 vCPUs (Intel Xeon)."]}